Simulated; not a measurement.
{"formula": "Ba4GeI3", "space_group": "P2/c", "property": "Bader charges", "method": {"name": "r²SCAN+rVV10, with Bader's analysis of the density", "program": "our DFT code", "known_error": "In our tests on over 100 crystals, our DFT code's and VASP's mean charges of an element differed by 0.01 e in the median, and by about 0.3 e at most, in perchlorates, where our DFT code's match a calculation with all the electrons."}, "notes": ["A Bader charge is not an oxidation state: in a salt it's usually smaller, and in an alloy it also counts how the atoms share the space.", "Our own script averages the atoms' charges, and gives any maximum of the density on a bond between two like atoms of a non-metal or metalloid to those atoms.", "Electrons between the atoms, as in an electride, count as an atom's unless the density has a maximum there.", "The values leave out spin–orbit coupling."], "values": {"mean_charges_e": {"Ba": 1.24, "Ge": -2.18, "I": -0.92}, "mean_basin_volumes_Å3": {"Ba": 31.9, "Ge": 52.8, "I": 53.6}}, "structure": {"cell": {"a": 8.608, "b": 9.878, "c": 8.503, "beta": 109.35}, "sites": [["Ba", "4g", 0.2197, 0.1068, 0.0024], ["Ba", "4g", 0.2306, 0.3566, 0.4779], ["Ge", "2e", 0, 0.1322, 0.25], ["I", "2e", 0, 0.6255, 0.25], ["I", "2f", 0.5, 0.3796, 0.25], ["I", "2f", 0.5, 0.8683, 0.25]], "relaxed_in": "r²SCAN+rVV10", "starting_structure": "a calculated one from the Alexandria database"}, "ground_state": {"method": "r²SCAN+rVV10", "program": "our DFT code", "energy_above_hull_meV_per_atom": 3, "magnetic_order": "none"}, "run_times": {"this_property": ["Our DFT code, r²SCAN+rVV10 single point with Bader charges (16 atoms, 128 k-points): 46 s on 16 vCPUs (Intel Xeon)."]}}